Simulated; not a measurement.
{"formula": "Ta2Nb5Ru", "space_group": "Pbam", "property": "electric field gradients and quadrupole couplings", "method": {"name": "r²SCAN", "program": "dft", "known_error": "In our tests on 74 crystals, 83 quadrupole couplings of various elements lay typically 10% from the measured ones, and within 25% four times in five, though small ones can be far off."}, "notes": ["The gradients are for atoms at rest. Vzz is the tensor's principal value of largest size. A coupling is the size of eQVzz/h, for the isotope's tabulated quadrupole moment Q (Stone, IAEA, INDC(NDS)-0833, 2021). A site's number counts its element's sites in the structure's order.", "Spin–orbit coupling is left out, which can move the gradients at and beside Ta. In our tests it moved some heavy elements' by next to nothing, and Bi's in Bi₂Se₃ by over half."], "caution": "Some of these results are doubtful; see the notes after them.", "values": {"sites": {"Ta": {"Vzz_1e21_V_per_m2": 5.14, "asymmetry": 0.02, "isotope": "181Ta", "quadrupole_coupling_size_MHz": 394, "highest_NQR_line_MHz": 84.4}, "Nb1": {"Vzz_1e21_V_per_m2": 5.46, "asymmetry": 0.3, "Vzz_axis": "at 47° to its shortest bond (to Nb)", "isotope": "93Nb", "quadrupole_coupling_size_MHz": 42.2, "highest_NQR_line_MHz": 6.99}, "Nb2": {"Vzz_1e21_V_per_m2": 2.59, "asymmetry": 0.88, "Vzz_axis": "at 35° to its shortest bond (to Nb)", "isotope": "93Nb", "quadrupole_coupling_size_MHz": 20.1, "highest_NQR_line_MHz": 3.12}, "Nb3": {"Vzz_1e21_V_per_m2": 3.52, "asymmetry": 0.07, "Vzz_axis": "at 44° to its shortest bond (to Nb)", "isotope": "93Nb", "quadrupole_coupling_size_MHz": 27.2, "highest_NQR_line_MHz": 4.54}, "Ru": {"Vzz_1e21_V_per_m2": 7.54, "asymmetry": 0.07, "isotope": "101Ru", "quadrupole_coupling_size_MHz": 83.9, "highest_NQR_line_MHz": 25.1}}}, "structure": {"cell": {"a": 6.529, "b": 13.112, "c": 3.243}, "sites": [["Ta", "4g", 0.2391, 0.3788, 0], ["Nb", "2b", 0, 0, 0.5], ["Nb", "4g", 0.2482, 0.1234, 0], ["Nb", "4h", 0.0085, 0.7494, 0.5], ["Ru", "2d", 0, 0.5, 0.5]], "relaxed_in": "r²SCAN", "starting_structure": "a calculated one from the Open Quantum Materials Database"}, "ground_state": {"method": "r²SCAN", "program": "dft", "energy_above_hull_meV_per_atom": 10, "magnetic_order": "none"}, "notes_on_the_results": {"notes": ["By Löwdin's projections, Nb1's d orbitals hold 4.43 electrons, and dxy + dx²−y² − (dxz + dyz)/2 − dz² is −0.01, with z along the axis of Vzz; Nb2's d orbitals hold 4.30 electrons, and dxy + dx²−y² − (dxz + dyz)/2 − dz² is −0.13, with z along the axis of Vzz; Nb3's d orbitals hold 4.39 electrons, and dxy + dx²−y² − (dxz + dyz)/2 − dz² is +0.02, with z along the axis of Vzz. These counts move charge from anions to cations, so they compare only between sites with like neighbours, and to about 0.03 electron. A positive imbalance makes Vzz more positive, but uneven p orbitals, which aren't counted, often outweigh it.", "At Ta and Ru, a coarser mesh of k-points may change the gradient by up to a quarter, or by 0.04 × 10²¹ V/m² where it is small.", "Where the asymmetry is near 1, Vzz's sign and axis say little."]}, "run_times": {"this_property": ["r²SCAN single point with electric field gradients, 2 runs (16 atoms): 9 s (324 k-points) and 13 s (704 k-points) on 16 vCPUs (AMD EPYC).", "r²SCAN single point (16 atoms, 324 k-points): 20 s on 16 vCPUs (AMD EPYC).", "Together these used 11 vCPU-minutes."]}}